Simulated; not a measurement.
{"formula": "V1.25Nb0.75O5", "space_group": "C2/c", "property": "random alloy", "of": {"alloy": "(V1-xNbx)2O5", "x": 0.375}, "method": {"name": "r²SCAN on a special quasirandom cell of 112 atoms, at 0 K and without the entropy of mixing; the gap is HSE06's without spin–orbit coupling, self-consistent on one k-point, plus what a dense mesh adds in the end members, and with degenerate band edges averaged", "program": "The DFT code, and icet 4.0 for the arrangement", "known_error": "In our tests on 25 oxides of early transition metals to which it gave 2 to 4 eV, HSE06 missed the measured gap, mostly an edge of absorption, by 0.4 eV on average, and was usually too wide; in 15 alloys, mostly of tetrahedral semiconductors, its bowing was 0.2 eV off on average."}, "notes": ["A point with no name holds a band edge of an end member, and in the alloy may lie on a valley's slope.", "The formation energy is relative to bcc Nb, bcc V and O₂ molecules.", "The V₂O₅ on the hull lies 12 meV per atom below a measured form, which is in space group Pmmn (COD 2020756).", "Coordinates of k are in the reciprocal axes of the conventional cell."], "values": {"band_gap_eV": 2.98, "band_gap_with_spin_orbit_eV": 2.98, "gap_type": "indirect", "valence_top_at": "near k = (0.33, 0.02, −0.11)", "conduction_bottom_at": "near k = (0.9, 0, −0.2)", "least_direct_gap_eV": 3.19, "gaps_to_the_conduction_edge_at_other_points_eV": {"zone-boundary point k = (1, 0, 0)": 3.0, "near k = (0.75, 0, −0.37)": 3.03, "zone-boundary point k = (0.5, 0.5, 0)": 3.33, "near k = (0, 0.55, 0)": 3.35, "near k = (0.1, 0.45, 0.04)": 3.36}, "bowing_at_this_x_eV": 0.95, "end_members_gaps_in_this_structure_eV": {"V2O5": 2.64, "Nb2O5": 4.07}, "mixing_energy_meV_per_atom": 12.8, "interaction_parameter_eV_per_shared_site": 0.191, "formation_energy_eV_per_atom": -2.588, "density_g_per_cm3": 4.63, "volume_Å3_per_atom": 10.94, "volume_above_vegards_law_percent": 0.5}, "structure": {"cell": {"a": 12.215, "b": 4.745, "c": 5.448, "beta": 104.13}, "sites": [[{"V": 0.625, "Nb": 0.375}, "8f", 0.1407, 0.2398, 0.2426], ["O", "4e", 0, 0.111, 0.25], ["O", "8f", 0.1095, 0.4405, 0.979], ["O", "8f", 0.2047, 0.0682, 0.6321]], "relaxed_in": "r²SCAN", "starting_structure": "one between the relaxed V2O5 and Nb2O5, both begun in the structure of V2O5, which is a calculated one from the Materials Project"}, "ground_state": {"method": "r²SCAN", "program": "dft", "energy_above_hull_meV_per_atom": 70}, "notes_on_the_results": {"notes": ["The bowing is of the gap from near k = (0.33, 0.02, −0.11) to near k = (0.9, 0, −0.2), which is 2.64 eV in V2O5 and 4.14 in Nb2O5.", "Among measured and predicted phases the hull is of NbVO5 (P2_1/c) and V2O5 (P4/n), and lies 57 meV per atom below the end members in this structure, from which the mixing energy is taken.", "The structure is the supercell's average, in V2O5's symmetry, and the atoms lie up to 0.22 Å from its sites. A learned potential took the relaxation's first steps, and DFT finished it."]}, "run_times": {"this_property": ["The learned potential PET-OMat, first guess at the structure, which DFT may not use (14 atoms): 9 s on 4 vCPUs (AMD EPYC).", "r²SCAN single point, 2 runs (14 atoms): 13 s (280 k-points) and 14 s (64 k-points, spin-polarised) on 4 vCPUs (AMD EPYC).", "r²SCAN relaxation (14 atoms, 64 k-points, 7 steps): 11 s on 4 vCPUs (AMD EPYC).", "r²SCAN single point with band energies (14 atoms, 64 k-points, bands at 149 k-points): 7 s on 16 vCPUs (AMD EPYC).", "r²SCAN single point with band energies, 2 runs (14 atoms, 64 k-points): 7 s (bands at 20 k-points) and 8 s (bands at 27 k-points) on 4 vCPUs (AMD EPYC).", "The learned potential PET-MAD, first guess at the structure, which DFT may not use (14 atoms): 10 s on 4 vCPUs (AMD EPYC).", "r²SCAN single point, 4 runs (14 atoms): from 10 s (64 k-points) to 16 s (240 k-points) on 4 vCPUs (AMD EPYC), summing to 49 s.", "r²SCAN relaxation, 2 runs: 7 s (14 atoms, 60 k-points, 6 steps) and 93 s (112 atoms, 2×2×2 k-mesh, 7 steps) on 16 vCPUs (AMD EPYC).", "r²SCAN single point with band energies, 2 runs: 7 s (14 atoms, 60 k-points, bands at 135 k-points) and 42 s (112 atoms, 1 k-point, bands at 11 k-points) on 16 vCPUs (AMD EPYC).", "r²SCAN single point with band energies, 4 runs (14 atoms): from 7 s (8 k-points, bands at 8 k-points) to 10 s (60 k-points, bands at 42 k-points) on 4 vCPUs (AMD EPYC), summing to 33 s.", "The learned potential PET-MAD, relaxations of the shaken end members, with the choice of their supercell (112 atoms): 56 s on 4 vCPUs (AMD EPYC).", "HSE06 single point with band energies, 4 runs (14 atoms, bands at 8 k-points): from 15 s (36 k-points) to 24 s (8 k-points) on 16 vCPUs (AMD EPYC), summing to 71 s.", "icet and the learned potential PET-MAD, search for a special quasirandom structure, and its relaxation to start DFT from (112 atoms): 2.4 min on 4 vCPUs (AMD EPYC).", "r²SCAN+SOC single point with band energies, 2 runs (14 atoms, 8 k-points, bands at 8 k-points): 14 to 17 s each on 4 vCPUs (AMD EPYC).", "HSE06 single point with unfolded bands (112 atoms, 1 k-point, bands at 8 k-points): 54 min on 16 vCPUs (AMD EPYC).", "Together these used 16 vCPU-hours.", "Its runs, timed or not, include those on its pure end members."]}}